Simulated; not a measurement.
{"formula": "Li2AuBi", "space_group": "F-43m", "property": "orbital make-up of the electronic states", "method": {"name": "r²SCAN, with Löwdin's projections of the states", "program": "our DFT code", "known_error": "In our tests on 61 crystals, our DFT code and VASP agreed within 0.05 eV on a centre and 1 point on a share nine times in ten, but another choice of orbitals often changes a share by 10 to 60% of itself, and typically moves a centre by 0.1 eV, or by 0.3 for an early metal's d and 0.7 for a metal's p."}, "notes": ["Our DFT code projects the states on free atoms' orbitals, made orthogonal by Löwdin's method, and our own script averages over energy, so counts and shares are approximate.", "A shell's centre is the mean energy of the middle 80% of its filled states, over all its element's atoms, and its marks are the means around their 10% and 90% points. Its count includes its share of the bonds, so a formally empty shell has one too.", "Energies are from the Fermi level, and states are counted down to −12 eV, or −17 for Bi 6s and Bi 6p. A shell may have gaps between its marks, so its centre is a mean and needn't be a level. Weight in a distant band can pull a mark far out, and the centre too.", "Densities of states are of both spins, and are converged to about 5%, except beside narrow peaks and in dips. Those at the Fermi level are averaged over about 0.1 eV, so beside a steep edge they take in its tail.", "The rest of the states lies in shells that aren't named, such as most elements' outer s, or in no orbital, as between the atoms. Most metals' empty p shells aren't projected on, so their neighbours' counts and shares take in part of that weight.", "These states are calculated without spin–orbit coupling, which would split Au 5d and Bi 6p."], "structure": {"cell": {"a": 6.742}, "sites": [["Li", "4a", 0, 0, 0], ["Li", "4c", 0.25, 0.25, 0.25], ["Au", "4b", 0.5, 0.5, 0.5], ["Bi", "4d", 0.75, 0.75, 0.75]], "relaxed_in": "r²SCAN", "starting_structure": "a measured one from the Crystallography Open Database"}, "values": {"filled_shells": {"Au 5d": {"electrons_per_atom": 9.7, "centre_eV": -5.21, "lower_mark_eV": -5.9, "upper_mark_eV": -4.0}, "Bi 6s": {"electrons_per_atom": 1.8, "centre_eV": -11.78, "lower_mark_eV": -12.4, "upper_mark_eV": -6.3}, "Bi 6p": {"electrons_per_atom": 4.2, "centre_eV": -3.53, "lower_mark_eV": -6.2, "upper_mark_eV": -1.1}}, "states_at_the_fermi_level_per_eV_per_atom": 0.099, "mean_states_per_eV_per_atom_in_ranges_from_the_fermi_level": {"−1.5 to 0 eV": 0.17, "−0.3 to 0 eV": 0.089, "0 to 0.3 eV": 0.11, "0 to 1.5 eV": 0.32}, "shares_at_the_fermi_level_percent": {"Bi 6p": 49, "Au 5d": 8, "Bi 6s": 7, "the rest": 36}, "states_at_the_fermi_level_per_eV_per_atom_of_its_element": {"Au 5d": 0.031, "Bi 6s": 0.029, "Bi 6p": 0.19}}, "ground_state": {"method": "r²SCAN", "program": "our DFT code", "energy_above_hull_meV_per_atom": 30, "magnetic_order": "none"}, "notes_on_the_results": {"notes": ["Within 1.5 eV of the Fermi level the density of states, per eV and atom and averaged over about 0.1 eV, is highest (0.59) at +1.00 eV. It stays above half of that from +0.73 to +1.48 eV. Within 1.5 eV of the Fermi level it is lowest (0.087) at −0.25 eV.", "The remaining notes are on the crystal's structure and ground state.", "Spin–orbit coupling takes the ground state's density of states at the Fermi level from 0.10 to 0.07 per eV per atom."]}, "run_times": {"this_property": ["Our DFT code, r²SCAN single point with density of states (4 atoms, 9×9×9 k-mesh, 17×17×17 k-mesh for the density of states): 12 s on 4 vCPUs (AMD EPYC)."]}}